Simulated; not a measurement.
{"formula": "LiPdPtGa", "space_group": "I-4m2", "property": "relaxed structure and formation energy", "method": {"name": "r²SCAN", "program": "our DFT code", "known_error": "On alloys and other crystals with few anions or none in our tests, it missed measured formation enthalpies by 0.05 eV per atom and volumes by 1.5% on average. Its competing phases and elements may have used any of our builds. Put on one zero, their energies agreed within 0.13 meV per atom in nine of ten, but about one magnetic run in fifty ended in another state."}, "notes": ["A learned potential took the relaxation's first steps, and DFT finished it. No distortion of lower symmetry was looked for, except any that an order of spins or orbitals brings, so the crystal may be unstable against one.", "The values with spin–orbit coupling rest on a further run, with no atom moved. All the others leave it out. In our tests on six compounds, our DFT code and VASP differed by 0.01 eV per atom on average in the coupling's effect on the formation energy.", "The hull is built from a list of measured and predicted phases of these elements, in the same method. Most of those were relaxed by a learned potential and then loosely by DFT, which in a few left the potential's cell as it was.", "In our tests the cohesive energies of 22 transition metals missed by 0.4 eV per atom on average, and a compound carries its elements' errors in proportion.", "The states at the Fermi level are averaged over about 0.1 eV.", "The formation energy is relative to bcc Li, fcc Pd (ferromagnetic in r²SCAN, unlike the real metal; the moments lower that metal by about 10 meV per Pd atom), fcc Pt and α-Ga.", "Our list of phases has no other structure of this formula, so none was compared."], "values": {"formation_energy_eV_per_atom": -0.761, "energy_above_hull_meV_per_atom": 0, "cohesive_energy_eV_per_atom": 4.31, "band_gap_eV": 0.0, "states_at_fermi_level_per_eV_per_atom": 0.19, "unenhanced_sommerfeld_coefficient_mJ_per_K2_per_mol_of_atoms": 0.45, "density_g_per_cm3": 11.6, "volume_Å3_per_atom": 13.54, "magnetic_order": "none", "formation_energy_with_spin_orbit_eV_per_atom": -0.741, "band_gap_with_spin_orbit_eV": 0.0, "states_at_fermi_level_with_spin_orbit_per_eV_per_atom": 0.2, "dimensions_of_bonding": 3, "is_polar": false, "nearest_neighbours_Å": {"Li–Pd": 2.61, "Li–Pt": 2.61, "Pd–Ga": 2.61}, "neighbours": {"Li": "4 Pd at 2.61 Å, 4 Pt at 2.61 Å and 4 Ga at 2.88 Å", "Pd": "4 Li at 2.61 Å, 4 Ga at 2.61 Å and 4 Pt at 2.88 Å", "Pt": "4 Li at 2.61 Å, 4 Ga at 2.61 Å and 4 Pd at 2.88 Å", "Ga": "4 Pd at 2.61 Å, 4 Pt at 2.61 Å and 4 Li at 2.88 Å"}, "lowest_mixture_of_other_formulas": [{"formula": "LiPd2Ga", "space_group": "Fm-3m", "share_of_atoms": 0.5, "formation_energy_eV_per_atom": -0.696, "structure_is_from": "the Materials Project"}, {"formula": "LiPt2Ga", "space_group": "I4/mmm", "share_of_atoms": 0.5, "formation_energy_eV_per_atom": -0.793, "structure_is_from": "OQMD"}], "energy_above_that_mixture_meV_per_atom": -16}, "structure": {"cell": {"a": 4.079, "c": 6.509}, "sites": [["Li", "2a", 0, 0, 0], ["Pd", "2c", 0, 0.5, 0.25], ["Pt", "2d", 0, 0.5, 0.75], ["Ga", "2b", 0, 0, 0.5]], "relaxed_in": "r²SCAN", "before_relaxation": {"source": "a guess, made by putting other elements into another crystal's structure, and relaxing or resizing it with learned potentials", "space_group": "I-4m2", "cell": {"a": 4.07, "c": 6.569}, "sites": [["Li", "2a", 0, 0, 0], ["Pd", "2c", 0, 0.5, 0.25], ["Pt", "2d", 0, 0.5, 0.75], ["Ga", "2b", 0, 0, 0.5]]}}, "notes_on_the_results": {"notes": ["The relaxed crystal is itself among the listed phases, one built by analogy with a form of LiPdPtIn.", "No lower state came from starting with parallel spins."]}, "run_times": {"relaxation_and_ground_state": ["The learned potential PET-MAD, first guess at the structure, which DFT may not use (4 atoms): 11 s on 4 vCPUs (AMD EPYC).", "Our DFT code, r²SCAN single point, 4 runs (4 atoms): from 8 s (200 k-points, spin-polarised) to 12 s (600 k-points, spin-polarised, light settings) on 4 vCPUs (Intel Xeon), summing to 36 s.", "Our DFT code, r²SCAN relaxation (4 atoms, 9×9×9 k-mesh, 5 steps): 14 s on 4 vCPUs (Intel Xeon).", "Our DFT code, r²SCAN relaxation (4 atoms, 16×16×16 k-mesh, 6 steps): 7 s on 16 vCPUs (AMD EPYC).", "Our DFT code, r²SCAN single point with band energies (4 atoms, 800 k-points, bands at 349 k-points): 15 s on 4 vCPUs (Intel Xeon).", "Our DFT code, r²SCAN single point with density of states (4 atoms, 14×14×14 k-mesh): 24 s on 4 vCPUs (Intel Xeon).", "Our DFT code, r²SCAN+SOC single point with density of states (4 atoms, 14×14×14 k-mesh): 21 s on 16 vCPUs (Intel Xeon).", "Together these used 14 vCPU-minutes."]}}